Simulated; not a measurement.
{"formula": "CsGa2P5O16", "space_group": "Pc", "property": "band gap under pressure", "method": {"name": "r²SCAN, from cells of slightly less and more volume with the shape and atoms relaxed, at 0 K", "program": "dft", "known_error": "In our tests of r²SCAN on nine mostly stiff crystals without moments, the gap's dE/d ln V was on average 1.0 eV from the measured one and its dE/dP 7 meV per GPa, though a soft crystal's error per GPa can be many times that."}, "notes": ["The remaining notes are on the crystal's structure and ground state.", "The gap in r²SCAN is typically 20 to 30% too narrow, by our tests."], "values": {"gap_slope_with_pressure_meV_per_GPa": 93.0, "gap_slope_with_log_volume_eV": -5.58, "least_direct_gap_slope_with_log_volume_eV": -5.58, "hydrostatic_bulk_modulus_GPa": 60.0}, "structure": {"cell": {"a": 7.474, "b": 9.256, "c": 10.237, "beta": 112.39}, "sites": [["Cs", "2a", 0.0004, 0.1969, 0.0023], ["Ga", "2a", 0.0671, 0.3693, 0.6092], ["Ga", "2a", 0.6244, 0.1385, 0.2156], ["P", "2a", 0.3825, 0.1397, 0.6189], ["P", "2a", 0.4289, 0.2966, 0.875], ["P", "2a", 0.4807, 0.4551, 0.2356], ["P", "2a", 0.7175, 0.1271, 0.5475], ["P", "2a", 0.8783, 0.4152, 0.2754], ["O", "2a", 0.1825, 0.1997, 0.5532], ["O", "2a", 0.2121, 0.2985, 0.8097], ["O", "2a", 0.3086, 0.4813, 0.6211], ["O", "2a", 0.39, 0.0207, 0.1457], ["O", "2a", 0.4788, 0.2967, 0.2643], ["O", "2a", 0.4997, 0.1813, 0.5261], ["O", "2a", 0.5051, 0.2175, 0.7663], ["O", "2a", 0.5127, 0.4567, 0.8789], ["O", "2a", 0.5252, 0.2309, 0.0158], ["O", "2a", 0.6677, 0.4937, 0.2055], ["O", "2a", 0.7014, 0.0652, 0.4065], ["O", "2a", 0.7675, 0.0117, 0.6615], ["O", "2a", 0.8429, 0.2591, 0.5956], ["O", "2a", 0.848, 0.2539, 0.256], ["O", "2a", 0.9558, 0.461, 0.4285], ["O", "2a", 0.9913, 0.4677, 0.1909]], "relaxed_in": "r²SCAN", "starting_structure": "a measured one from the Crystallography Open Database"}, "ground_state": {"method": "r²SCAN", "program": "dft", "energy_above_hull_meV_per_atom": 0, "band_gap_eV": 5.53, "magnetic_order": "none"}, "notes_on_the_results": {"notes": ["With 2% less and more volume (steps of 0.02 in ln V), and the shape and atoms relaxed, the pressure changes by +1.24 and −1.17 GPa, which is a bulk modulus of 60.0 GPa. Each 1% of volume changes a by 0.35%, b by 0.30% and c by 0.26%, and the angles too.", "The r²SCAN gap changes by +107 meV when squeezed and by −116 meV when stretched, so dE/d ln V is −5.58 eV and dE/dP is 93.0 meV per GPa.", "The gap stays direct, so the least direct gap has nearly the same slope."]}, "run_times": {"this_property": ["r²SCAN relaxation in a fixed cell, 7 runs (48 atoms, 60 k-points): from 84 s (5 steps) to 4.0 min (7 steps) on 16 vCPUs (Intel Xeon), summing to 17 min.", "r²SCAN single point with band energies, 3 runs (48 atoms, 20 k-points): from 65 s (bands at 42 k-points) to 80 s (bands at 47 k-points) on 16 vCPUs (Intel Xeon), summing to 3.7 min.", "Together these used 5.6 vCPU-hours."]}}